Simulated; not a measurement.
{"formula": "K2(OH)Br", "space_group": "P2_1/m", "property": "lattice thermal conductivity", "of": {"temperature_K": 300}, "method": {"name": "the phonons' Boltzmann equation with three-phonon, four-phonon and isotope scattering, and wave-like tunnelling between branches, on forces from r²SCAN", "program": "The DFT code, phono3py 4.13 and FourPhonon 1.3, with our own scripts for the force constants", "known_error": "In our tests near 300 K, some in PBEsol, crystals that were too anharmonic for this method or had imaginary modes came out at 0.3 to 4 times the measured value."}, "notes": ["The crystal is taken as perfectly ordered, and any mixing of its elements on one kind of site, as in a solid solution, would usually lower the conductivity, and greatly if their masses differ widely.", "An element's sites are numbered in the order in which the structure lists them.", "Wavevectors q are in the reciprocal axes of the conventional cell.", "The remaining notes are on the crystal's structure and ground state.", "The gap in r²SCAN is typically 20 to 30% too narrow, by our tests."], "caution": "Some of these results are doubtful; see the notes after them.", "values": {"conductivity_W_per_m_K": null}, "structure": {"cell": {"a": 6.71, "b": 4.248, "c": 8.47, "beta": 108.15}, "sites": [["K", "2e", 0.205, 0.25, 0.3818], ["K", "2e", 0.2098, 0.25, 0.966], ["O", "2e", 0.8135, 0.25, 0.8281], ["H", "2e", 0.6622, 0.25, 0.7887], ["Br", "2e", 0.6784, 0.25, 0.3]], "relaxed_in": "r²SCAN", "starting_structure": "a calculated one from the Materials Project"}, "ground_state": {"method": "r²SCAN", "program": "dft", "energy_above_hull_meV_per_atom": 3, "magnetic_order": "none"}, "notes_on_the_results": {"notes": ["The conductivity isn't settled, since in displacements as large as thermal motion's at 300 K the cubic forces are 32.1% of the harmonic ones, and we trust force constants of the lattice at rest only up to 30%. The fitted force constants give no imaginary phonon.", "The calculation gives its phonons a mean width of 14.4% of their frequencies, which is too wide for the method, whose limit is 8%. That width may be the method's error, since the crystal has stiff bonds, with phonons up to 3762 cm⁻¹, and where such bonds swing, as in a molecular ion, this method can overstate four-phonon scattering. Without four-phonon scattering, whose calculated rates are unsure once they are so high, the mean width would be 2.9%. The solution itself came to 1.40 W/(m K), as a mean over directions. That and the figures below may be far off, and count as no values. In our tests, crystals that were too anharmonic mostly came out at 0.4 to 0.9 times their measured conductivities, but CuI at 4 times. The force constants were fitted to the forces in 142 randomly displaced supercells, with Born charges found by perturbation theory with r²SCAN.", "By direction, the solution came to 2.01 W/(m K) along a, 1.21 along b and 0.85 along c, and its principal values are 0.85, 1.21 and 2.15. The lowest lies 1° from c.", "The heat capacity is 1.52 MJ/(m³ K). In displacements as large as classical thermal motion's, the cubic forces are 32% of the harmonic ones. The strongest bonds set that figure, which says little of a loosely held atom. Over all the modes, most of which carry little heat, the phonons' widths are on average 14.4% of their frequencies, and would be 2.9% without four-phonon scattering. Four-phonon collisions make 35% of the scattering of those that carry the heat.", "Half of the heat is carried by phonons below 42 cm⁻¹, and nine tenths below 114, in a spectrum that reaches 3762 and whose widest gap runs from 602 to 3761. Half is carried by free paths of over 5.0 nm, in modes that hold 2.2% of the heat capacity. Half is carried by phonons that are faster than 1.8 km/s, and half by those that live longer than 2.7 ps. These medians follow whichever modes still carry the heat, so more scattering can raise them. Those figures are of the mean over directions. In the worst one, half of the heat is carried by modes that hold 0.79% of the heat capacity, and the carriers' velocities have a median component that way of 1.5 km/s, and their lifetimes a median of 3.1 ps. In the best, those are 0.83%, 1.4 km/s and 2.8 ps.", "By frequency, in steps of 20 cm⁻¹ from zero, the shares of the heat are 16, 30, 22, 12, 6, 5, 3, 1, 0 and 1%, with 5% above 200. By branch, counted from the lowest at each wavevector, the first 6 carry 22, 23, 20, 6, 4 and 4%, and the other 24 together 22%.", "These are the 8 modes with the largest shares of the heat on this mesh of 945 wavevectors, each with its number of equivalent wavevectors, its frequency, speed and lifetime, and their joint share: branch 2 at q = (0, 1/15, 1/7), ×4, 15 cm⁻¹, 1.9 km/s, 49 ps, 2.9%; branch 3 at q = (0, 1/15, 0), ×2, 20 cm⁻¹, 3.8 km/s, 20 ps, 2.6%; branch 3 at q = (0, 0, 1/7), ×2, 22 cm⁻¹, 3.6 km/s, 15 ps, 1.9%; branch 3 at q = (1/9, 1/15, 0), ×4, 25 cm⁻¹, 3.1 km/s, 12 ps, 1.9%; branch 1 at q = (1/9, 0, 0), ×2, 8 cm⁻¹, 1.4 km/s, 87 ps, 1.6%; branch 1 at q = (1/9, 1/15, −1/7), ×4, 16 cm⁻¹, 1.9 km/s, 26 ps, 1.4%; branch 1 at q = (0, 0, 1/7), ×2, 10 cm⁻¹, 2.0 km/s, 27 ps, 1.1%; branch 3 at q = (1/9, 0, 0), ×2, 20 cm⁻¹, 3.4 km/s, 8.4 ps, 0.9%. The modes nearest Γ also stand for the longer waves that the mesh misses, so their shares, and those of the lowest frequencies, depend on the mesh. The four-phonon rates are sampled at random, so the lifetime and share of a mode that is scattered mostly that way can be far off.", "It would be 43% higher without four-phonon scattering, the same with one isotope of each element, and the same by relaxation times, which treat every collision as resisting the flow. Tunnelling between modes gives 47% of it, or 0.66 W/(m K), which is left out of the shares of the heat above. Our own correction for the longest sound waves, which phono3py's mesh samples poorly, gives 5% of the conductivity. In grains of 100 nm, whose walls scatter every phonon, it is 1.31 W/(m K), or 94% as much. That includes 0.66 W/(m K) of tunnelling, which was calculated again with the walls' scattering added to the modes' widths. Of the heat in those grains, tunnelling aside, half is carried below 48 cm⁻¹ and nine tenths below 122, and the lowest three branches carry 61%. With tunnelling, the conductivity within such a grain is 1.94 W/(m K) along a, 1.10 along b and 0.75 along c. Tunnelling isn't calculated again for the mean values without four-phonon scattering and with one isotope of each element, but is held at 0.66 W/(m K).", "By the fitted force constants, the lowest optical mode at Γ is 50 cm⁻¹, moving the atoms mostly along b, with 80% of its kinetic energy on Br and 18% on K (12% on K1); and the lowest mode of the waves that double the cell, at q = (1/2, 0, 0), is 28 cm⁻¹, moving the atoms mostly along b, with 49% of its kinetic energy on Br and 44% on K (22% on K1 and 22% on K2). Under 40 cm⁻¹ the fit can be off by tens of cm⁻¹, and can hide a weak instability. A mode can be low because its atoms are heavy, so these shares needn't show which atom is held most loosely.", "At 300 K its phonons are strongly damped. Heat then also shifts their frequencies, which is left out, and can change the value by a third or more. The widths and the four-phonon share may be too high, and the conductivity too low, since the crystal has stiff bonds, with phonons up to 3762 cm⁻¹, and where such bonds swing, as in a molecular ion, this method can overstate four-phonon scattering. Hydrogen's zero-point motion is large, and its effect on the force constants is left out. In our test, r²SCAN gave LiH 1.5 times its measured conductivity, and NaH 3 times a pressed pellet's.", "A separate calculation of its harmonic spectrum, by frozen waves, found no imaginary mode at its own wavevectors."]}, "run_times": {"this_property": ["Drawing of randomly displaced supercells: 1 s on 4 vCPUs (AMD EPYC).", "r²SCAN single point, 120 runs: from 8 s (30 atoms, 4 k-points) to 25 s (50 atoms, 4 k-points) on 4 vCPUs (AMD EPYC), summing to 31 min.", "r²SCAN single point, 26 runs: from 7 s (40 atoms, 2×2×2 k-mesh) to 14 s (50 atoms, 6 k-points) on 16 vCPUs, summing to 4.1 min.", "r²SCAN DFPT permittivity and Born charges with their ground state (10 atoms, 36 k-points, further k-points of its own for the field's response): 11 s on 16 vCPUs (AMD EPYC).", "phono3py and FourPhonon, phonon Boltzmann transport with three-phonon scattering and randomly sampled four-phonon processes, after a fit of force constants to given forces (10 atoms, 945 three-phonon q-points): 6.2 min on 16 vCPUs (AMD EPYC).", "Together these used 4.8 vCPU-hours."]}}